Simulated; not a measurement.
{"step": "CuO(hfac)* → CuO* + hfac*", "abbreviations": {"hfac": "hexafluoroacetylacetonate, C5HO2F6"}, "face": "Cu(111)", "about": "Part of a network of reactions for the thermal atomic layer deposition of Cu on itself. The slab was cut from the crystal at rev-vdW-DF2's lattice (a = 3.608 Å), and is 6.2 Å thick, with its lowest 50% of atoms held. In rev-vdW-DF2's tests of this slab with Cl, CO and an adatom, a finer k-mesh than the energies' moved an energy of adsorption by up to 0.02 eV (1.4%), a wider cell (where the site was the same) by 0.03 eV (2.2%), and more held layers by 0.04 eV (3.0%), where the percentages are of those energies' mean size.", "method": "Plane-wave PAW DFT in our DFT code. rev-vdW-DF2 made the structures and vibrations, from starts that learned potentials proposed, and r²SCAN+rVV10, optB88-vdW and RPBE are single points on those structures. optB88-vdW is close kin to rev-vdW-DF2, so their agreement shows little, and RPBE has no dispersion, so it binds large fragments too weakly. A star marks what is adsorbed. Each fragment is alone in its cell on a clean face, where a film that grows is crowded and rough. Energies are electronic, with no zero-point energy unless they say so. The slab is Cu100, with its lowest 50 atoms held, in a cell of 1.41 nm² by 25 Å, with a dipole correction. Its k-mesh is 2×2 shifted for structures and 3×3 shifted for energies, which are extrapolated from a Gaussian smearing of 0.2 eV. Each energy had a search for lower electronic states. rev-vdW-DF2's also tested for a magnet, and the other methods have spin only where it found one. Wavenumbers are with the slab held still, so by the reduced mass the stretch of a bond to one of its atoms is too low, by up to about half where that atom is much the lighter. Reactants and products are each at their lowest found, and apart, from runs that aren't among those timed here. Atoms count as bonded within 1.22 times the sum of their covalent radii plus 0.1 Å, and hollows of different stacking aren't told apart.", "search": "The learned potential PET-MAD began 32 scans, and refined the lowest, which it also tried at 24 other places. Another learned potential climbed from 32 copies of the lowest tops. DFT tried 5 of the lowest paths, and a lower one may exist. Moves between sites and conformers are taken to be faster than the step. One calculator jumped between all these structures, which is the likely cause of any warning on its trajectory's energy.", "known_errors": ["Against 15 barriers of small molecules on Ru, Rh, Ir and NiAl, derived from measurements (three are those of functionals that match molecular beams, one of them RPBE), the mean absolute error was 0.41 eV (46% of the mean size) in rev-vdW-DF2, 0.50 (55%) in r²SCAN+rVV10, 0.35 (39%) in optB88-vdW and 0.16 (18%) in RPBE. On average rev-vdW-DF2 put the 7 from the gas 0.56 eV (77%) too low, the 5 splittings on the surface 0.29 eV (31%) too low and the 3 recombinations 0.28 eV (22%) too high. In rev-vdW-DF2, 29 differences between them of over 0.2 eV (0.87 on average) were 58% off, and 86% had the right sign. So rev-vdW-DF2 missed our pass mark (0.2 eV and 25%, with differences under 50% off and 85% right in sign). RPBE met it. Trends between faces are barely tested. No measured case had a halogen, a precursor or a large ligand, or was on Mo or a silicide.", "In all 26 whole reactions that were checked against tabulated enthalpies (of metal halides, carbonyls and RuO₄), all four methods put the way from the gaseous precursor to the film too far uphill, by a mean 1.6 to 1.9 eV a molecule (47% to 57% of the mean size). Their spread doesn't show this error, and how it's shared among the steps is unknown.", "A random 162 steps were searched again on PET-MAD alone, about three times as hard and from another seed. In rev-vdW-DF2 its top was over 0.1 eV lower (about 14% of a typical barrier) in 24, and that much higher in 11. Only 10 of the lower ones were converged saddles that lead to the products, and those were at most 0.5 eV lower.", "As a test of the program alone, VASP made r²SCAN+rVV10 single points on the same structures for 1099 steps of smaller fragments without spin. Its barriers differed from our DFT code's by a mean 0.004 eV (0.6% of their mean size), and by at most 0.03."], "outcome": "The top is a saddle that was converged on DFT's forces, with a negative curvature along its mode. DFT relaxations from its two sides gave the structures before and after it. Those could stop at 0.05 eV/Å, so either may be a shelf and no true minimum.", "top_above_the_reactants_eV": {"rev-vdW-DF2": 0.94, "r²SCAN+rVV10": 0.94, "optB88-vdW": 0.93, "RPBE": 1.09, "range": "0.16 eV, 16% of their mean size (0.01 eV without RPBE)"}, "reaction_energy_eV": {"rev-vdW-DF2": 0.88, "r²SCAN+rVV10": 0.81, "optB88-vdW": 0.91, "RPBE": 1.13, "range": "0.32 eV, 34% of their mean size (0.10 eV without RPBE)", "signs": "agree"}, "rates": {"about": "By transition-state theory, at kT/h over the highest in free energy of the top and the two sides, with no tunnelling, diffusion or count of equivalent paths. Where two fragments meet, a constant is per site, and is to be multiplied by both coverages. The adsorbate's atoms vibrate harmonically on a rigid slab, with imaginary modes and those under 50 cm⁻¹ raised to that, which understates the entropy of what is loosely bound.", "°C": [200, 300, 400], "forward": {"rev-vdW-DF2_zero_point_change_to_the_top_eV": -0.04, "rev-vdW-DF2_prefactor_over_the_top_at_300_°C_per_s": "5.6e+12", "log10_rate_constant_per_s": {"rev-vdW-DF2": [3.1, 4.8, 6.0], "r²SCAN+rVV10": [3.1, 4.8, 6.1], "optB88-vdW": [3.2, 4.9, 6.1], "RPBE": [1.5, 3.5, 4.9], "range": [1.7, 1.4, 1.2], "range_without_RPBE": [0.1, 0.1, 0.1]}}, "backward": {"rev-vdW-DF2_zero_point_change_to_the_top_eV": 0.0, "rev-vdW-DF2_prefactor_over_the_top_at_300_°C_per_s": "2.0e+12", "log10_rate_constant_per_s": {"rev-vdW-DF2": [11.6, 11.8, 11.8], "r²SCAN+rVV10": [10.9, 11.1, 11.3], "optB88-vdW": [12.1, 12.1, 12.1], "RPBE": [12.7, 12.6, 12.6], "range": [1.8, 1.5, 1.3], "range_without_RPBE": [1.2, 1.0, 0.8]}}}, "in_rev-vdW-DF2": {"apart": {"CuO(hfac)*": "Cu to 3 Cu; O to 3 Cu", "CuO*": "Cu to 3 Cu; O to 3 Cu", "hfac*": "O to 2 Cu (×2)"}, "along_the_path": {"before": {"eV_against_the_top_on_the_structures_mesh": -0.83, "parting_Cu1–O8_Å": 1.85, "bonded": "Cu to 3 Cu; O to 3 Cu; O to 1 Cu"}, "top": {"eV_against_the_top_on_the_structures_mesh": 0.0, "parting_Cu1–O8_Å": 2.64, "bonded": "Cu to 3 Cu; O to 3 Cu; O to 1 Cu (×2)"}, "after": {"eV_against_the_top_on_the_structures_mesh": -0.04, "parting_Cu1–O8_Å": 3.53, "bonded": "Cu to 3 Cu; O to 3 Cu; O to 1 Cu (×2)"}}, "at_the_top": {"bonds_to_the_slab_Å": {"Cu1–Cu(s)": [2.35, 2.4, 2.8], "O2–Cu(s)": [1.95, 1.98, 2.02], "O3–Cu(s)": [2.02], "O8–Cu(s)": [2.08]}, "own_bonds_Å": {"Cu1–O2": 1.93, "O3–C4": 1.26, "C4–C5": 1.41, "C5–C7": 1.4, "C7–O8": 1.28, "C7–C9": 1.54, "C9–F10": 1.35, "C9–F11": 1.36, "C9–F12": 1.35, "C4–C13": 1.55, "C13–F14": 1.35, "C13–F15": 1.35, "C13–F16": 1.36}, "bader_charge_e": -1.41, "bader_charges_e": {"Cu1": 0.44, "O2": -0.99, "O3": -1.13, "C4": 0.85, "C5": -0.03, "C7": 0.81, "O8": -1.14, "C9": 1.74, "F10": -0.62, "F11": -0.64, "F12": -0.63, "C13": 1.74, "F14": -0.63, "F15": -0.63, "F16": -0.63}, "work_function_eV": {"clean": 5.04, "with_it": 5.12}, "d_band_centre_of_the_bonded_atoms_when_clean_eV": -2.45, "largest_move_of_a_slab_atom_Å": 0.16, "wavenumbers_cm-1": "35i 13 19 21 25 26 42 49 86 112 117 133 159 175 223 233 252 272 284 307 328 366 401 420 434 486 501 546 557 629 699 708 742 776 817 913 1040 1055 1073 1122 1131 1147 1200 1257 1406 1511 1552 3141", "structure_Å": "Cu1 0.00 0.00 1.86; O2 1.31 1.30 1.30; O3 -3.92 -0.61 2.04; C4 -4.28 -0.04 3.11; C5 -3.81 1.17 3.65; H6 -4.26 1.52 4.58; C7 -2.76 1.92 3.11; O8 -2.06 1.64 2.08; C9 -2.37 3.24 3.81; F10 -1.03 3.34 3.91; F11 -2.81 4.30 3.07; F12 -2.90 3.37 5.05; C13 -5.43 -0.76 3.85; F14 -5.51 -0.41 5.16; F15 -5.29 -2.09 3.78; F16 -6.62 -0.43 3.27; Cu(s) 1.46 -0.21 -0.03; Cu(s) 0.07 2.13 0.04; Cu(s) -1.23 -0.21 -0.13; Cu(s) 2.70 2.10 0.14; Cu(s) -3.77 -0.13 0.08; Cu(s) -2.48 2.09 0.09"}}, "notes": ["Whatever has over nine atoms other than H is in a wider cell than the rest. Each energy is taken against its own cell's clean slab.", "In RPBE the top lies below the reactants or the products, so the barrier is only the rise to the higher of those."], "run_times": ["a search for a fragment's poses with the learned potential PET-MAD (116 atoms): 1,329 s on 16 vCPUs (AMD EPYC).", "a search for a step's saddles with the learned potential PET-MAD (116 atoms): 2,630 s on 16 vCPUs (AMD EPYC).", "rev-vdW-DF2 search for a saddle and its ends in our DFT code, with the learned potential PET-MAD choosing the steps, 2 runs (116 atoms): 3,214 to 3,215 s each on 16 vCPUs (AMD EPYC, Intel Xeon).", "rev-vdW-DF2 relaxation of a slab in our DFT code (100 atoms): 52 s on 16 vCPUs (AMD EPYC).", "rev-vdW-DF2 single point on a slab in our DFT code, with a search for lower electronic states, 2 runs (100 atoms): 39 to 812 s each on 16 vCPUs (AMD EPYC, Intel Xeon).", "r²SCAN+rVV10 single point on a slab in our DFT code, with a search for lower electronic states, 2 runs (100 to 116 atoms): 264 to 538 s each on 16 vCPUs (AMD EPYC).", "optB88-vdW single point on a slab in our DFT code, with a search for lower electronic states, 2 runs (100 to 116 atoms): 194 to 408 s each on 16 vCPUs (Intel Xeon).", "RPBE single point on a slab in our DFT code, with a search for lower electronic states, 2 runs (100 to 116 atoms): 100 to 118 s each on 16 vCPUs (AMD EPYC, Intel Xeon).", "searches for saddles and their ends with a learned potential, and not DFT (116 atoms): 40 s on one shared H100.", "a run of our DFT code that needed more memory (116 atoms): 543 s on 16 vCPUs (AMD EPYC).", "rev-vdW-DF2 single point on a slab in our DFT code, with a search for lower electronic states (116 atoms): 604 s on 32 vCPUs (AMD EPYC).", "rev-vdW-DF2 force constants of an adsorbate by finite differences in our DFT code, 3 runs (116 atoms): 2,031 to 2,180 s each on 16 vCPUs (Intel Xeon)."]}